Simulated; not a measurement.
{"formula": "Rb4AgF5", "space_group": "I4", "property": "Bader charges", "method": {"name": "r²SCAN, with Bader's analysis of the density", "program": "our DFT code", "known_error": "In our tests on over 100 crystals, our DFT code's and VASP's mean charges of an element differed by 0.01 e in the median, and by about 0.3 e at most, in perchlorates, where our DFT code's match a calculation with all the electrons."}, "notes": ["A Bader charge is not an oxidation state: in a salt it's usually smaller, and in an alloy it also counts how the atoms share the space.", "Our own script averages the atoms' charges, and gives any maximum of the density on a bond between two like atoms of a non-metal or metalloid to those atoms.", "The remaining notes are on the crystal's structure and ground state.", "r²SCAN puts Cu's and Ag's filled d levels too high, so such a compound's gap is typically 1 to 2 eV too narrow, and can close."], "structure": {"cell": {"a": 8.616, "c": 5.577}, "sites": [["Rb", "8c", 0.0975, 0.2957, 0], ["Ag", "2a", 0, 0, 0.4803], ["F", "2a", 0, 0, 0.0378], ["F", "8c", 0.0898, 0.2757, 0.5022]], "relaxed_in": "r²SCAN", "starting_structure": "a calculated one from the Alexandria database"}, "values": {"mean_charges_e": {"Rb": 0.88, "Ag": 0.72, "F": -0.85}, "mean_basin_volumes_Å3": {"Rb": 25.4, "Ag": 22.2, "F": 16.7}}, "ground_state": {"method": "r²SCAN", "program": "our DFT code", "energy_above_hull_meV_per_atom": 32, "magnetic_order": "none"}, "run_times": {"this_property": ["Our DFT code, r²SCAN single point with Bader charges (10 atoms, 180 k-points): 22 s on 4 vCPUs (Intel Xeon)."]}}